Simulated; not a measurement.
{"property": "formation energy and charge levels of a defect in a 2D semiconductor or insulator", "host": "monolayer WSe₂ (2H)", "formula": "WSe2", "defect": "vanadium (V) on a site of W beside P on a site of Se", "symbol": "V_W–P_Se", "series": ["Atoms on a site of W, beside P on a site of Se, in monolayer WSe₂, with what is put in changing", "Monolayers with V on the site of a cation beside P on the site of an anion, with the host changing"], "method": "Plane-wave PAW DFT in our DFT code, on a free-standing monolayer that repeats only in its plane, with no symmetry and no vibrations. r²SCAN+rVV10 made 76 rough relaxations in a cell of 48 sites at one k-point, from different sites, remade bonds, random moves and net spins, and from the lowest neutral shapes among 120 relaxations in a learned potential. The search had no starts from the learned potential PET-MAD. In 3,051 other cases its starts gave a neutral form over 0.1 eV (4% of a typical gap) below the other first starts' in 1.0%, and such a form of another defect in 2.4%. That test covered only neutral states. r²SCAN+rVV10 relaxed the lowest few at each charge in the main cell of 108 sites at Γ, and HSE06, which has no dispersion here, relaxed the lowest few of those, and each charge's shape at the next. r²SCAN+rVV10 also tried HSE06's lowest. rev-vdW-DF2 relaxed only r²SCAN+rVV10's lowest, or failing that HSE06's. Each of these three functionals has its own lattice, which is held. Forces were brought under 0.025 eV/Å. The charges from −2 to +2 were tried. The screened hybrid is a single point on HSE06's structure. It is r²SCAN with a share of exact exchange that follows the sheet's calculated screening, from 6% at short range to 100% at long range. Spin–orbit coupling is only in the values that name it, which are single points with any moment along the normal. Each listed charge's lowest state in the main cell was tested by our DFT code's search for lower electronic states. A charged cell is corrected to a lone defect by our own form of the dielectric-slab correction (after Komsa and others, Phys. Rev. X 4, 031044), with r²SCAN+rVV10's static polarisabilities and the far atoms' potentials.", "lab_check_and_known_error": "This kind missed its lab check for levels, sites and ionisation energies, and passed it for the type of doping. The levels were measured by tunnelling in Mo and W dichalcogenides on substrates, while these sheets are free, and are themselves uncertain by 0.1 to 0.35 eV. With spin–orbit shifts added, HSE06's one-electron levels missed 21 measured depths by 0.30 eV on average (14% of the gap, against a mark of 10%), mostly by being shallower, and ordered 87% of clearly different pairs rightly. Its charge transition levels missed 12 by 0.29 eV (15%), the screened hybrid's by 0.27 (14%), and both ordered only 55% rightly. HSE06 had the measured type of doping in 24 of 26 cases, and the site, shape or spin in 10 of 14, some of them measured on thicker crystals, and two hosts' ionisation energies missed by 3% on average. Before doubtful measurements were set aside those were 25 of 29, 10 of 15 and, for three hosts, 6%. No formation energy was checked against a measurement. In r²SCAN+rVV10, and mostly in Mo and W dichalcogenides, a cell about twice as large moved formation energies and levels by 0.02 eV on average (under 1% of the mean energy or gap), though a shallow carrier's can move by 0.2. In that functional VASP repeated 49 formation energies to 0.02 eV on average (0.7% of their mean size), and 99 levels to under 0.01 eV (0.3% of the gap). In 59 cases from across this kind, a search with three times the starts found an HSE06 state that was over 0.1 eV lower (4% of a typical gap) at 10 of 195 charges, by up to 0.85 eV, though at none in a Mo or W dichalcogenide.", "definitions": "A defect counts as named while its guests stay near their sites and no other atom leaves its own by most of a bond. Other defects of the same atoms, such as swaps, weren't searched in full. Charge transition levels are thermodynamic, between the lowest shapes and spins found at each charge, and include the weakly screened energy of charging a sheet in vacuum. Of the band gaps, only the screened hybrid's and G₀W₀'s have that energy too, so a level just beyond another method's edge (a negative depth) can be inside a free sheet's gap. The screened hybrid's depths can be a few tenths of an eV too large, as its gap is mostly wider than G₀W₀'s and lacks spin–orbit coupling. A substrate or a dielectric would narrow the gap, and make donors and acceptors shallower. A carrier spreads over the cell if its mean weight on the outer half of the atoms is over 60% of that on all. A charge that is only such a carrier isn't counted, and a method that doesn't hold a charge has no value for its levels. A defect that is positive at mid-gap acts as a donor, and one that is negative as an acceptor, while a neutral one may still be a deep trap. There two charges are given where a level lies within 0.1 eV, and a neutral defect's spread carrier counts as given up. The screening length is 2π times the in-plane polarisability. One-electron levels are Kohn–Sham eigenvalues above that method's valence band, aligned by the far atoms with no charge correction. They're among the ten bands on either side of the last filled one, less those that spread over the cell. Without spin or spin–orbit coupling each holds two electrons. HSE06's solid reservoirs have r²SCAN+rVV10's cells, which are scaled to its own minimum unless they hold layers, chains or molecules. In a limit that is rich in one of the host's elements, the monolayer sets the other's, and no further compound is considered. A method in which the monolayer is unstable against its elements has no such limits. Heights count from the bent sheet, and nearest atoms are in Å from the defect's middle, with z along the normal. Moments are Hirshfeld's. A small v is a vacancy.", "notes": ["HSE06 suits metals poorly, so its formation energies that rest on metallic vanadium are less sure, though the levels don't rest on that. In HSE06, r²SCAN+rVV10 and rev-vdW-DF2 that metal has a cohesion of about 3.5, 4.9 and 5.6 eV an atom.", "At the charge +2, HSE06 didn't hold a further hole at the defect.", "In the screened hybrid the charge +1 is stable over less than 0.15 eV, which is within the method's error."], "host_values": {"lattice_constants_Å": {"HSE06": [3.287], "r²SCAN+rVV10": [3.299], "rev-vdW-DF2": [3.304]}, "bonds_in_HSE06_Å": {"W–Se": [2.52]}, "band_gap_eV": {"HSE06": 2.08, "screened hybrid": 2.58, "r²SCAN+rVV10": 1.7, "rev-vdW-DF2": 1.6, "r²SCAN+rVV10 with spin–orbit coupling": 1.41, "G₀W₀ from r²SCAN, on HSE06's structure": 2.35}, "valence_band_from_the_vacuum_eV": {"HSE06": -5.47, "screened hybrid": -5.77, "r²SCAN+rVV10": -5.34, "rev-vdW-DF2": -5.31, "r²SCAN+rVV10 with spin–orbit coupling": -5.09}, "static_screening_length_in_r²SCAN+rVV10_Å": 44.1, "formation_energy_eV_per_formula_unit": {"HSE06": -1.94, "r²SCAN+rVV10": -1.62, "rev-vdW-DF2": -1.48}}, "formation_energy_when_neutral_eV": {"from non-magnetic bcc V, black P, bcc W and solid Se (P3_121)": {"HSE06": 1.22, "r²SCAN+rVV10": 1.12, "rev-vdW-DF2": 1.14}, "on the two limits": "They are lower bounds, since a guest's own compounds with the host's elements may form first, which can raise them by several eV.", "W-rich, with V from non-magnetic bcc V and P from black P": {"HSE06": 0.24, "r²SCAN+rVV10": 0.31, "rev-vdW-DF2": 0.4}, "Se-rich, with V from non-magnetic bcc V and P from black P": {"HSE06": -0.73, "r²SCAN+rVV10": -0.5, "rev-vdW-DF2": -0.34}}, "energy_to_part_it_into_its_two_neutral_defects_eV": {"HSE06": 0.15, "r²SCAN+rVV10": 0.08, "rev-vdW-DF2": 0.04}, "charge_with_the_Fermi_level_at_mid_gap": {"HSE06": "-1", "screened hybrid": "-1", "r²SCAN+rVV10": "-1", "rev-vdW-DF2": "-1"}, "charges_stable_within_the_gap": {"HSE06": [0, -1, -2], "screened hybrid": [1, 0, -1, -2]}, "charge_transition_levels": [{"transition": "(+1/0)", "caution": "Some of these results are doubtful; see the notes after them.", "from_the_vacuum_eV": {"HSE06": -5.61, "screened hybrid": -5.63, "r²SCAN+rVV10": -5.56, "rev-vdW-DF2": -5.55}, "above_the_valence_band_eV": {"HSE06": -0.14, "screened hybrid": 0.14, "r²SCAN+rVV10": -0.21, "rev-vdW-DF2": -0.23}, "below_the_conduction_band_eV": {"HSE06": 2.21, "screened hybrid": 2.44, "r²SCAN+rVV10": 1.91, "rev-vdW-DF2": 1.83}, "notes_on_the_results": {"caution": ["The defect overlaps its images, so this value depends on the cell's size. In r²SCAN+rVV10 it moves by -0.17 eV from Γ to the zone's boundary."]}}, {"transition": "(0/-1)", "from_the_vacuum_eV": {"HSE06": -4.78, "screened hybrid": -4.8, "r²SCAN+rVV10": -4.78, "rev-vdW-DF2": -4.81, "r²SCAN+rVV10 with spin–orbit coupling": -4.65}, "above_the_valence_band_eV": {"HSE06": 0.7, "screened hybrid": 0.97, "r²SCAN+rVV10": 0.56, "rev-vdW-DF2": 0.51, "r²SCAN+rVV10 with spin–orbit coupling": 0.44}, "below_the_conduction_band_eV": {"HSE06": 1.38, "screened hybrid": 1.61, "r²SCAN+rVV10": 1.14, "rev-vdW-DF2": 1.09, "r²SCAN+rVV10 with spin–orbit coupling": 0.97}}, {"transition": "(-1/-2)", "from_the_vacuum_eV": {"HSE06": -3.73, "screened hybrid": -3.77, "r²SCAN+rVV10": -3.77, "rev-vdW-DF2": -3.84, "r²SCAN+rVV10 with spin–orbit coupling": -3.74}, "above_the_valence_band_eV": {"HSE06": 1.74, "screened hybrid": 2.0, "r²SCAN+rVV10": 1.58, "rev-vdW-DF2": 1.47, "r²SCAN+rVV10 with spin–orbit coupling": 1.35}, "below_the_conduction_band_eV": {"HSE06": 0.33, "screened hybrid": 0.58, "r²SCAN+rVV10": 0.13, "rev-vdW-DF2": 0.13, "r²SCAN+rVV10 with spin–orbit coupling": 0.07}}], "agreement_of_the_methods": "HSE06, r²SCAN+rVV10 and rev-vdW-DF2 agree on the sign of the formation energy from the elements, and span 0.10 eV, or 8% of the largest. HSE06, screened hybrid, r²SCAN+rVV10 and rev-vdW-DF2 agree on its charge at mid-gap. From the vacuum, the 4 functionals' (+1/0) levels span 0.08 eV, or 4% of HSE06's gap. From the vacuum, the 4 functionals' (0/-1) levels span 0.03 eV, or 1% of HSE06's gap. From the vacuum, the 4 functionals' (-1/-2) levels span 0.11 eV, or 5% of HSE06's gap.", "states": [{"charge": 1, "method": "HSE06", "net_spin_μB": 3, "structure": "One V lies on a site of W, with 1 P at 2.40 Å, 5 Se at 2.50 (×3) and 2.51 (×2) Å and 6 W at 3.27 (×2), 3.34 (×2) and 3.36 (×2) Å. One P lies 0.18 Å inwards from a site of Se, with 1 V at 2.40 Å and 2 W at 2.40 Å. The two sites are 2.52 Å apart. The V and the P are 2.40 Å apart.", "largest_moments_μB": ["V 1.37", "W 0.19", "W 0.19", "W 0.15", "W 0.15", "W 0.13", "W 0.13"], "Bader_charges_e": ["V +1.29", "P -0.62"], "one_electron_levels_in_the_gap_eV": {"HSE06": ["1.63: up, empty, 50% on W, 27% on V, 21% on Se", "1.89: up, empty, 36% on V, 33% on W, 27% on Se", "1.93: up, empty, 64% on W, 23% on Se, 13% on V", "0.36: down, empty, 63% on W, 27% on Se, 8% on V", "0.46: down, empty, 59% on W, 29% on Se, 10% on V", "0.80: down, empty, 44% on W, 26% on Se, 16% on P, 14% on V"]}, "charge_correction_eV": 0.68, "nearest_atoms": ["V 0.00 -0.93 -0.06", "P 0.00 0.93 1.46", "W -1.61 1.91 -0.03", "W 1.61 1.91 -0.03", "Se 1.63 -1.89 1.59", "Se -1.63 -1.89 1.59", "Se 0.00 0.93 -1.72", "Se 1.66 -1.91 -1.65", "Se -1.66 -1.91 -1.65", "Se 3.25 0.93 1.64", "Se -3.25 0.93 1.64", "Se -1.63 3.78 1.65", "Se 1.63 3.78 1.65", "W 1.69 -3.83 -0.02", "W -1.69 -3.83 -0.02", "W 3.33 -0.98 -0.01", "W -3.33 -0.98 -0.01"], "next_states_found": [{"higher_by_eV": {"HSE06": 0.1}, "net_spin_μB": 1, "structure": "One V lies 0.08 Å sideways from a site of W, with 1 P at 2.32 Å, 5 Se at 2.48 (×4) and 2.55 Å and 6 W at 3.23 (×2), 3.33 (×2) and 3.44 (×2) Å. One P lies 0.40 Å inwards from a site of Se, with 1 V at 2.32 Å and 2 W at 2.36 Å. The two sites are 2.52 Å apart. The V and the P are 2.31 Å apart. Its moments are opposed (a broken-symmetry state), so this isn't a true gap between multiplets."}]}, {"charge": 0, "method": "HSE06", "net_spin_μB": 2, "structure": "One V lies on a site of W, with 1 P at 2.39 Å, 5 Se at 2.48 and 2.50 (×4) Å and 6 W at 3.22 (×2), 3.32 (×2) and 3.37 (×2) Å. One P lies 0.17 Å inwards from a site of Se, with 1 V at 2.39 Å and 2 W at 2.39 Å. The two sites are 2.52 Å apart. The V and the P are 2.39 Å apart.", "largest_moments_μB": ["V 1.16", "W 0.19", "W 0.19", "P 0.15"], "Bader_charges_e": ["V +1.28", "P -0.62"], "one_electron_levels_in_the_gap_eV": {"HSE06": ["1.79: up, empty, 53% on W, 25% on V, 21% on Se", "2.07: up, empty, 34% on W, 31% on Se, 31% on V", "0.61: down, empty, 56% on W, 30% on Se, 11% on V", "0.81: down, empty, 42% on W, 25% on Se, 18% on P, 14% on V"], "r²SCAN+rVV10 with spin–orbit coupling": ["0.16: empty", "0.28: empty", "1.33: empty"]}, "nearest_atoms": ["V 0.00 -0.92 -0.06", "P 0.00 0.92 1.46", "W 1.61 1.86 -0.03", "W -1.61 1.86 -0.03", "Se 1.62 -1.89 1.59", "Se -1.62 -1.89 1.59", "Se 0.00 0.91 -1.72", "Se -1.65 -1.91 -1.65", "Se 1.65 -1.91 -1.65", "Se 3.26 0.93 1.65", "Se -3.26 0.93 1.65", "Se -1.63 3.76 1.63", "Se 1.63 3.77 1.64", "W -3.32 -0.95 -0.01", "W 3.32 -0.95 -0.01", "W -1.70 -3.83 -0.02", "W 1.70 -3.83 -0.02"], "next_states_found": [{"higher_by_eV": {"HSE06": 0.13}, "net_spin_μB": 0, "structure": "One V lies 0.05 Å sideways from a site of W, with 1 P at 2.32 Å, 5 Se at 2.47 (×4) and 2.53 Å and 6 W at 3.26 (×2), 3.32 (×2) and 3.37 (×2) Å. One P lies 0.37 Å inwards from a site of Se, with 1 V at 2.32 Å and 2 W at 2.35 Å. The two sites are 2.52 Å apart. The V and the P are 2.32 Å apart. Its moments are opposed (a broken-symmetry state), so this isn't a true gap between multiplets."}]}, {"charge": -1, "method": "HSE06", "net_spin_μB": 1, "structure": "One V lies on a site of W, with 1 P at 2.43 Å, 5 Se at 2.48 (×4) and 2.50 Å and 6 W at 3.27 (×2), 3.29 (×3) and 3.31 Å. One P lies 0.18 Å inwards from a site of Se, with 2 W at 2.39 Å and 1 V at 2.43 Å. The two sites are 2.52 Å apart. The V and the P are 2.43 Å apart.", "largest_moments_μB": ["V 0.94", "P 0.14", "W -0.06", "W -0.06", "W 0.06", "W 0.06"], "Bader_charges_e": ["V +1.28", "P -0.62"], "one_electron_levels_in_the_gap_eV": {"HSE06": ["1.98: up, empty, 62% on W, 18% on Se, 18% on V", "0.19 (×2): down, filled, 62% on W, 28% on Se, 8% on V", "0.95: down, empty, 42% on W, 25% on Se, 19% on P, 15% on V"], "r²SCAN+rVV10 with spin–orbit coupling": ["0.14: filled", "0.37: empty"]}, "charge_correction_eV": 0.77, "nearest_atoms": ["V 0.00 -0.95 -0.06", "P 0.00 0.95 1.46", "W 1.60 1.91 -0.03", "W -1.60 1.91 -0.03", "Se 1.60 -1.86 1.60", "Se -1.60 -1.86 1.60", "Se -1.63 -1.89 -1.66", "Se 1.64 -1.89 -1.66", "Se 0.00 0.93 -1.70", "Se 3.25 0.95 1.64", "Se -3.25 0.95 1.64", "Se -1.63 3.80 1.64", "Se 1.63 3.80 1.64", "W -1.64 -3.80 -0.02", "W 1.64 -3.80 -0.02", "W -3.30 -0.94 -0.01", "W 3.31 -0.94 -0.01"]}, {"charge": -2, "method": "HSE06", "net_spin_μB": 0, "structure": "One V lies on a site of W, with 1 P at 2.38 Å, 5 Se at 2.47 (×3) and 2.48 (×2) Å and 6 W at 3.22 (×2), 3.29 (×2) and 3.32 (×2) Å. One P lies 0.14 Å inwards and 0.05 Å sideways from a site of Se, with 1 V at 2.38 Å and 2 W at 2.44 Å. The two sites are 2.52 Å apart. The V and the P are 2.38 Å apart.", "Bader_charges_e": ["V +1.28", "P -0.68"], "one_electron_levels_in_the_gap_eV": {"HSE06": ["0.28: filled, 61% on W, 27% on Se, 9% on V", "0.32: filled, 51% on W, 28% on Se, 11% on P, 11% on V", "0.35: filled, 41% on W, 24% on Se, 22% on V, 13% on P"], "r²SCAN+rVV10 with spin–orbit coupling": ["0.19 (×2): filled", "0.27 (×2): filled"]}, "charge_correction_eV": 3.06, "nearest_atoms": ["V 0.00 -0.90 -0.05", "P 0.00 0.90 1.50", "Se 1.58 -1.84 1.59", "Se -1.58 -1.84 1.60", "W -1.61 1.88 -0.04", "W 1.61 1.88 -0.04", "Se 0.00 0.92 -1.71", "Se -1.62 -1.88 -1.65", "Se 1.61 -1.88 -1.66", "Se -1.62 3.76 1.64", "Se 1.63 3.76 1.64", "Se 3.25 0.95 1.63", "Se -3.25 0.95 1.64", "W 1.64 -3.79 -0.02", "W -1.64 -3.79 -0.01", "W 3.29 -0.95 -0.02", "W -3.29 -0.95 -0.02"]}], "lowest_neutral_shapes_of_the_search": [{"method": "r²SCAN+rVV10, roughly, in the small cell", "above_the_lowest_eV": 0.0, "net_spin_μB": 2, "structure": "One V lies on a site of W, with 1 P at 2.37 Å, 5 Se at 2.50 (×4) and 2.51 Å and 6 W at 3.26 (×2), 3.33 (×2) and 3.35 (×2) Å. One P lies 0.22 Å inwards from a site of Se, with 1 V at 2.37 Å and 2 W at 2.39 Å. The two sites are 2.52 Å apart. The V and the P are 2.36 Å apart."}, {"method": "r²SCAN+rVV10, roughly, in the small cell", "above_the_lowest_eV": 1.19, "net_spin_μB": 4, "structure": "One V lies 0.21 Å sideways from a site of W, with 1 P at 2.41 Å, 5 Se at 2.44 (×2), 2.51 (×2) and 2.59 Å and 6 W at 3.12, 3.23 (×2), 3.46, 3.52 and 3.65 Å. One P lies 0.40 Å inwards and 0.05 Å sideways from a site of Se, with 2 W at 2.39 and 2.41 Å and 1 V at 2.41 Å. The two sites are 2.52 Å apart. The V and the P are 2.41 Å apart."}], "run_times": ["r²SCAN+rVV10 single point in our DFT code (48 atoms): 18 s on 4 vCPUs (AMD EPYC).", "r²SCAN+rVV10 rough relaxations of the search, up to eight in turn, in our DFT code, 18 runs (48 atoms): 74 to 1,488 s each on 4 vCPUs (AMD EPYC 9755).", "relaxations with a learned potential, and not DFT (48 atoms): 5 s on one shared H100.", "r²SCAN+rVV10 single point in our DFT code, 6 runs (108 atoms): 36 to 189 s each on 16 vCPUs (AMD EPYC, AMD EPYC 9755, Intel Xeon 6975P-C).", "r²SCAN+rVV10 relaxation in our DFT code, 12 runs (108 atoms): 118 to 739 s each on 16 vCPUs (AMD EPYC 9755).", "HSE06 single point in our DFT code (108 atoms): 14 s on one H200.", "HSE06 relaxation in our DFT code, 8 runs (108 atoms): 15 to 34 s each on one H100.", "HSE06 search for a lower electronic state in our DFT code, 6 runs (108 atoms): 51 to 104 s each on one H100.", "r²SCAN+rVV10 search for a lower electronic state in our DFT code, 5 runs (108 atoms): 452 to 998 s each on 16 vCPUs (AMD EPYC 9755).", "screened hybrid single point in our DFT code (108 atoms): 24 s on one H100.", "screened hybrid single point with a search for a lower electronic state in our DFT code, 4 runs (108 atoms): 58 to 107 s each on one H100.", "rev-vdW-DF2 single point in our DFT code (108 atoms): 27 s on 16 vCPUs (AMD EPYC).", "rev-vdW-DF2 relaxation with a search for a lower electronic state in our DFT code, 4 runs (108 atoms): 162 to 423 s each on 16 vCPUs (AMD EPYC 9755).", "r²SCAN+rVV10 spin–orbit single point in our DFT code (108 atoms): 14 s on one H100.", "r²SCAN+rVV10 spin–orbit single point with a search for a lower electronic state in our DFT code, 4 runs (108 atoms): 26 to 62 s each on one H100."]}